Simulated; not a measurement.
{"formula": "C13H9F4I2NOS", "space_group": "P2_1", "property": "Bader charges", "method": {"name": "r²SCAN+rVV10, with Bader's analysis of the density", "program": "our DFT code", "known_error": "In our tests on over 100 crystals, our DFT code's and VASP's mean charges of an element differed by 0.01 e in the median, and by about 0.3 e at most, in perchlorates, where our DFT code's match a calculation with all the electrons."}, "notes": ["Sites are numbered by element in the order of the structure's list, and are given only where an element's atoms differ by 0.05 e or more.", "A Bader charge is not an oxidation state: in a salt it's usually smaller, and in an alloy it also counts how the atoms share the space.", "Our own script averages the atoms' charges, and gives any maximum of the density on a bond between two like atoms of a non-metal or metalloid to those atoms.", "The values leave out spin–orbit coupling.", "The remaining notes are on the crystal's structure and ground state.", "In a crystal of molecules, the gap in r²SCAN+rVV10 was typically 35 to 45% narrower than by G₀W₀ in our tests."], "values": {"mean_charges_e": {"C": 0.14, "H": 0.14, "O": -1.35, "N": -1.38, "S": 1.81, "I": 0.29, "F": -0.69}, "charges_of_unlike_sites_e": {"C1": -0.22, "C2": -0.02, "C3": -0.03, "C4": -0.04, "C5": -0.03, "C6": -0.01, "C7": -0.16, "C8": 0.6, "C9": 0.63, "C10": -0.02, "C11": 0.61, "C12": 0.62, "C13": -0.15, "H1": 0.09, "H2": 0.1, "H3": 0.49, "H4": 0.04, "H5": 0.43, "H6": 0.06, "H7": 0.05, "H8": 0.02, "H9": 0.02, "I1": 0.25, "I2": 0.33}, "mean_basin_volumes_Å3": {"C": 10.2, "H": 6.2, "O": 17.2, "N": 16.8, "S": 15.2, "I": 43.1, "F": 15.5}}, "structure": {"cell": {"a": 8.756, "b": 6.045, "c": 15.407, "beta": 103.44}, "sites": [["C", "2a", 0.012, 0, 0.3308], ["C", "2a", 0.0315, 0.6514, 0.7387], ["C", "2a", 0.0604, 0.294, 0.6739], ["C", "2a", 0.15, 0.5963, 0.8123], ["C", "2a", 0.1791, 0.2418, 0.748], ["C", "2a", 0.2253, 0.3911, 0.8184], ["C", "2a", 0.2502, 0.7492, 0.1693], ["C", "2a", 0.3018, 0.9505, 0.1438], ["C", "2a", 0.3089, 0.6794, 0.2565], ["C", "2a", 0.3487, 0.3303, 0.8998], ["C", "2a", 0.4072, 0.0798, 0.2037], ["C", "2a", 0.4145, 0.809, 0.3162], ["C", "2a", 0.4649, 0.0118, 0.2911], ["H", "2a", 0.0243, 0.312, 0.2656], ["H", "2a", 0.0258, 0.1769, 0.6198], ["H", "2a", 0.0337, 0.343, 0.4636], ["H", "2a", 0.1856, 0.7157, 0.8658], ["H", "2a", 0.2291, 0.3928, 0.4789], ["H", "2a", 0.2372, 0.0823, 0.7507], ["H", "2a", 0.2939, 0.2667, 0.9516], ["H", "2a", 0.4185, 0.4738, 0.9282], ["H", "2a", 0.4268, 0.202, 0.8852], ["O", "2a", 0.1431, 0.9031, 0.4954], ["N", "2a", 0.1337, 0.3152, 0.4408], ["S", "2a", 0.1732, 0.0558, 0.4235], ["I", "2a", 0.0933, 0.5572, 0.0783], ["I", "2a", 0.3766, 0.7027, 0.6175], ["F", "2a", 0.2541, 0.0195, 0.0593], ["F", "2a", 0.2642, 0.4865, 0.2844], ["F", "2a", 0.4555, 0.2699, 0.1743], ["F", "2a", 0.4655, 0.7355, 0.3996]], "relaxed_in": "r²SCAN+rVV10", "starting_structure": "a measured one from the Crystallography Open Database"}, "ground_state": {"method": "r²SCAN+rVV10", "program": "our DFT code", "energy_above_hull_meV_per_atom": 360, "magnetic_order": "none"}, "notes_on_the_results": {"notes": ["The basins leave out 3% of the cell, where the density is under 0.001 electrons per bohr³."]}, "run_times": {"this_property": ["Our DFT code, r²SCAN+rVV10 single point with Bader charges (62 atoms, 48 k-points): 63 s on 16 vCPUs (Intel Xeon)."]}}